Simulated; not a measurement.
{"material": "amorphous Ti₀.₉B₀.₁O₁.₉₅ on 4H-SiC", "family": "amorphous insulators on GaN and silicon carbide", "design": {"channel": "4H-SiC", "host": "Ti", "guest": "B", "share": 0.1, "nitrogen": 0}, "what": "one periodic stack of amorphous Ti₀.₉B₀.₁O₁.₉₅ and 4H-SiC(0001), with two interfaces", "formula": "Ti31B4C120H24O80Si120", "method": "Quenched from the melt with the learned potential PET-MAD, and partly relaxed in r²SCAN with the channel's inner planes held. The barriers use this stack's line-up, HSE06 edges for the channel, and dielectric-dependent PBE0 edges for the vibrating glass. The channel is two mirrored halves, whose backs are capped with hydrogen and face each other across a gap.", "check_against_measurements": {"summary": "Barriers for holes were compared with 18 photoemission values from three groups, mostly of simple oxides on GaN. A change of insulator within one group's values was 0.63 eV off, against 1.03 eV for predicting no change, but among the metal oxides alone it was hardly better than predicting no change. Barriers for electrons failed the same check (1.6 eV off, no better than no change), and oxynitrides, the interface's own dipole and the other properties are unchecked.", "properties": {"barrier for holes": {"bar": "missed, with an error in a change of 0.63 eV, where 0.5 was allowed and predicting no change gives 1.03", "least_change_taken_as_resolved": "0.65 eV"}}, "failed": {"barrier for electrons": "an error in a change of 1.63 eV, against a bar of 0.50 and 1.60 for predicting no change"}}, "known_limit": "Against 12 measured cases on GaN and SiC, ten of this method's conduction edges were within about 0.8 eV, as often high as low. MgO's was about 3 eV too low, and that of an oxide of Al and Ti 1.5 eV too high. So a change in the barrier for electrons between insulators was no better than predicting none.", "caveats": ["By our own rule, a cell is partly crystallised if its cations' strongest Bragg peak is over half a perfect crystal's. Glassy ones have 0.15 to 0.4 of it, and some lie between.", "The hybrid's gaps of these glasses can miss those of real films by about 2 eV either way. Silica's is 9.9 eV against a measured 8.9 (Afanas'ev and Stesmans, 2000), and MgO's barriers on GaN are 2.3 eV for holes and 0.1 for electrons, against a measured 1.2 and 2.8 (Supardan and colleagues, 2019)."], "quench_ps": 13.8, "partly_crystallised": false, "strongest_bragg_peak_of_the_cations": 0.256, "barriers_ev": {"electrons": -0.366, "holes": 1.896}, "r2scan_gap_at_one_k_point_ev": 1.763, "largest_force_left_ev_angstrom": 0.137, "structure_from_learned_potential": {"lattice_angstrom": [[9.228, 5.328, 0.0], [-9.228, 5.328, 0.0], [0.0, 0.0, 45.55]], "sites_fractional": [["Si", 0.9957, 0.4973, 0.6021], ["Si", 0.1716, 0.8348, 0.6028], ["Si", 0.9946, 0.9959, 0.6027], ["Si", 0.1752, 0.3316, 0.6028], ["Si", 0.33, 0.6612, 0.6024], ["Si", 0.3292, 0.1615, 0.6025], ["Si", 0.5, 0.5062, 0.5996], ["Si", 0.6662, 0.8364, 0.6013], ["Si", 0.5007, 0.0025, 0.6], ["Si", 0.6654, 0.3357, 0.6012], ["Si", 0.8306, 0.6668, 0.601], ["Si", 0.833, 0.1688, 0.6013], ["C", 0.1651, 0.6651, 0.5891], ["C", 0.3337, 0.0007, 0.5872], ["C", 0.1638, 0.1615, 0.5886], ["C", 0.3322, 0.4996, 0.5867], ["C", 0.4967, 0.8315, 0.5883], ["C", 0.496, 0.333, 0.5887], ["C", 0.6675, 0.6709, 0.5866], ["C", 0.8325, 0.0018, 0.5876], ["C", 0.6673, 0.1699, 0.5871], ["C", 0.8316, 0.5009, 0.5873], ["C", 0.0014, 0.8324, 0.589], ["C", 0.0045, 0.3332, 0.5892], ["Si", 0.1663, 0.6664, 0.547], ["Si", 0.3331, 0.0002, 0.5462], ["Si", 0.1659, 0.1656, 0.5469], ["Si", 0.3327, 0.4998, 0.546], ["Si", 0.4991, 0.8325, 0.5465], ["Si", 0.4989, 0.3328, 0.5466], ["Si", 0.667, 0.6677, 0.5458], ["Si", 0.8334, 0.0005, 0.5464], ["Si", 0.6669, 0.1675, 0.5461], ["Si", 0.8331, 0.5002, 0.5462], ["Si", 0.0005, 0.8332, 0.5469], ["Si", 0.0013, 0.3333, 0.547], ["C", 0.1667, 0.5, 0.5326], ["C", 0.3333, 0.8333, 0.5326], ["C", 0.1667, 1.0, 0.5326], ["C", 0.3333, 0.3333, 0.5326], ["C", 0.5, 0.6667, 0.5326], ["C", 0.5, 0.1667, 0.5326], ["C", 0.6667, 0.5, 0.5326], ["C", 0.8333, 0.8333, 0.5326], ["C", 0.6667, 1.0, 0.5326], ["C", 0.8333, 0.3333, 0.5326], ["C", 0.0, 0.6667, 0.5326], ["C", 0.0, 0.1667, 0.5326], ["Si", 0.1667, 0.5, 0.4911], ["Si", 0.3333, 0.8333, 0.4911], ["Si", 0.1667, 1.0, 0.4911], ["Si", 0.3333, 0.3333, 0.4911], ["Si", 0.5, 0.6667, 0.4911], ["Si", 0.5, 0.1667, 0.4911], ["Si", 0.6667, 0.5, 0.4911], ["Si", 0.8333, 0.8333, 0.4911], ["Si", 0.6667, 1.0, 0.4911], ["Si", 0.8333, 0.3333, 0.4911], ["Si", 0.0, 0.6667, 0.4911], ["Si", 0.0, 0.1667, 0.4911], ["C", 0.1667, 0.6667, 0.4772], ["C", 0.3333, 0.0, 0.4772], ["C", 0.1667, 0.1667, 0.4772], ["C", 0.3333, 0.5, 0.4772], ["C", 0.5, 0.8333, 0.4772], ["C", 0.5, 0.3333, 0.4772], ["C", 0.6667, 0.6667, 0.4772], ["C", 0.8333, 0.0, 0.4772], ["C", 0.6667, 0.1667, 0.4772], ["C", 0.8333, 0.5, 0.4772], ["C", 0.0, 0.8333, 0.4772], ["C", 0.0, 0.3333, 0.4772], ["Si", 0.1667, 0.6667, 0.4358], ["Si", 0.3333, 0.0, 0.4358], ["Si", 0.1667, 0.1667, 0.4358], ["Si", 0.3333, 0.5, 0.4358], ["Si", 0.5, 0.8333, 0.4358], ["Si", 0.5, 0.3333, 0.4358], ["Si", 0.6667, 0.6667, 0.4358], ["Si", 0.8333, 0.0, 0.4358], ["Si", 0.6667, 0.1667, 0.4358], ["Si", 0.8333, 0.5, 0.4358], ["Si", 0.0, 0.8333, 0.4358], ["Si", 0.0, 0.3333, 0.4358], ["C", 1.0, 0.5, 0.4221], ["C", 0.1667, 0.8333, 0.4221], ["C", 0.0, 0.0, 0.4221], ["C", 0.1667, 0.3333, 0.4221], ["C", 0.3333, 0.6667, 0.4221], ["C", 0.3333, 0.1667, 0.4221], ["C", 0.5, 0.5, 0.4221], ["C", 0.6667, 0.8333, 0.4221], ["C", 0.5, 1.0, 0.4221], ["C", 0.6667, 0.3333, 0.4221], ["C", 0.8333, 0.6667, 0.4221], ["C", 0.8333, 0.1667, 0.4221], ["Si", 1.0, 0.5, 0.3805], ["Si", 0.1667, 0.8333, 0.3805], ["Si", 0.0, 0.0, 0.3805], ["Si", 0.1667, 0.3333, 0.3805], ["Si", 0.3333, 0.6667, 0.3805], ["Si", 0.3333, 0.1667, 0.3805], ["Si", 0.5, 0.5, 0.3805], ["Si", 0.6667, 0.8333, 0.3805], ["Si", 0.5, 1.0, 0.3805], ["Si", 0.6667, 0.3333, 0.3805], ["Si", 0.8333, 0.6667, 0.3805], ["Si", 0.8333, 0.1667, 0.3805], ["C", 0.1667, 0.6667, 0.3667], ["C", 0.3333, 0.0, 0.3667], ["C", 0.1667, 0.1667, 0.3667], ["C", 0.3333, 0.5, 0.3667], ["C", 0.5, 0.8333, 0.3667], ["C", 0.5, 0.3333, 0.3667], ["C", 0.6667, 0.6667, 0.3667], ["C", 0.8333, 0.0, 0.3667], ["C", 0.6667, 0.1667, 0.3667], ["C", 0.8333, 0.5, 0.3667], ["C", 0.0, 0.8333, 0.3667], ["C", 0.0, 0.3333, 0.3667], ["H", 0.1667, 0.6667, 0.3432], ["H", 0.3333, 0.0, 0.3432], ["H", 0.1667, 0.1667, 0.3432], ["H", 0.3333, 0.5, 0.3432], ["H", 0.5, 0.8333, 0.3432], ["H", 0.5, 0.3333, 0.3432], ["H", 0.6667, 0.6667, 0.3432], ["H", 0.8333, 0.0, 0.3432], ["H", 0.6667, 0.1667, 0.3432], ["H", 0.8333, 0.5, 0.3432], ["H", 0.0, 0.8333, 0.3432], ["H", 0.0, 0.3333, 0.3432], ["Si", 0.0051, 0.5057, 0.9989], ["Si", 0.1662, 0.8351, 0.0004], ["Si", 0.0008, 0.0009, 0.9998], ["Si", 0.1651, 0.3344, 0.9994], ["Si", 0.3345, 0.671, 0.0], ["Si", 0.3345, 0.1739, 0.0001], ["Si", 0.5027, 0.504, 0.0004], ["Si", 0.6639, 0.8324, 0.9994], ["Si", 0.5011, 0.0009, 0.9998], ["Si", 0.663, 0.3335, 0.9998], ["Si", 0.8341, 0.6716, 0.9998], ["Si", 0.8304, 0.1709, 0.9993], ["C", 0.1686, 0.6701, 0.0144], ["C", 0.3343, 0.0036, 0.0128], ["C", 0.1655, 0.1686, 0.0138], ["C", 0.3334, 0.5021, 0.013], ["C", 0.5006, 0.8355, 0.0141], ["C", 0.5014, 0.3376, 0.0147], ["C", 0.6679, 0.6697, 0.0143], ["C", 0.8323, 0.0025, 0.0121], ["C", 0.6649, 0.1686, 0.0141], ["C", 0.8335, 0.5017, 0.012], ["C", 0.0003, 0.835, 0.0144], ["C", 0.9989, 0.3354, 0.0131], ["Si", 0.167, 0.6672, 0.0553], ["Si", 0.3336, 0.0006, 0.0548], ["Si", 0.1663, 0.167, 0.0551], ["Si", 0.3333, 0.5003, 0.0549], ["Si", 0.5001, 0.8337, 0.0553], ["Si", 0.5005, 0.3342, 0.0555], ["Si", 0.667, 0.6673, 0.0553], ["Si", 0.833, 0.0005, 0.0545], ["Si", 0.6663, 0.167, 0.0553], ["Si", 0.8334, 0.5002, 0.0545], ["Si", 1.0, 0.8334, 0.0554], ["Si", 0.9997, 0.3336, 0.0548], ["C", 0.1667, 0.5, 0.069], ["C", 0.3333, 0.8333, 0.069], ["C", 0.1667, 1.0, 0.069], ["C", 0.3333, 0.3333, 0.069], ["C", 0.5, 0.6667, 0.069], ["C", 0.5, 0.1667, 0.069], ["C", 0.6667, 0.5, 0.069], ["C", 0.8333, 0.8333, 0.069], ["C", 0.6667, 1.0, 0.069], ["C", 0.8333, 0.3333, 0.069], ["C", 0.0, 0.6667, 0.069], ["C", 0.0, 0.1667, 0.069], ["Si", 0.1667, 0.5, 0.1106], ["Si", 0.3333, 0.8333, 0.1106], ["Si", 0.1667, 1.0, 0.1106], ["Si", 0.3333, 0.3333, 0.1106], ["Si", 0.5, 0.6667, 0.1106], ["Si", 0.5, 0.1667, 0.1106], ["Si", 0.6667, 0.5, 0.1106], ["Si", 0.8333, 0.8333, 0.1106], ["Si", 0.6667, 1.0, 0.1106], ["Si", 0.8333, 0.3333, 0.1106], ["Si", 0.0, 0.6667, 0.1106], ["Si", 0.0, 0.1667, 0.1106], ["C", 0.1667, 0.6667, 0.1244], ["C", 0.3333, 0.0, 0.1244], ["C", 0.1667, 0.1667, 0.1244], ["C", 0.3333, 0.5, 0.1244], ["C", 0.5, 0.8333, 0.1244], ["C", 0.5, 0.3333, 0.1244], ["C", 0.6667, 0.6667, 0.1244], ["C", 0.8333, 0.0, 0.1244], ["C", 0.6667, 0.1667, 0.1244], ["C", 0.8333, 0.5, 0.1244], ["C", 0.0, 0.8333, 0.1244], ["C", 0.0, 0.3333, 0.1244], ["Si", 0.1667, 0.6667, 0.1658], ["Si", 0.3333, 0.0, 0.1658], ["Si", 0.1667, 0.1667, 0.1658], ["Si", 0.3333, 0.5, 0.1658], ["Si", 0.5, 0.8333, 0.1658], ["Si", 0.5, 0.3333, 0.1658], ["Si", 0.6667, 0.6667, 0.1658], ["Si", 0.8333, 0.0, 0.1658], ["Si", 0.6667, 0.1667, 0.1658], ["Si", 0.8333, 0.5, 0.1658], ["Si", 0.0, 0.8333, 0.1658], ["Si", 0.0, 0.3333, 0.1658], ["C", 1.0, 0.5, 0.1795], ["C", 0.1667, 0.8333, 0.1795], ["C", 0.0, 0.0, 0.1795], ["C", 0.1667, 0.3333, 0.1795], ["C", 0.3333, 0.6667, 0.1795], ["C", 0.3333, 0.1667, 0.1795], ["C", 0.5, 0.5, 0.1795], ["C", 0.6667, 0.8333, 0.1795], ["C", 0.5, 1.0, 0.1795], ["C", 0.6667, 0.3333, 0.1795], ["C", 0.8333, 0.6667, 0.1795], ["C", 0.8333, 0.1667, 0.1795], ["Si", 1.0, 0.5, 0.2211], ["Si", 0.1667, 0.8333, 0.2211], ["Si", 0.0, 0.0, 0.2211], ["Si", 0.1667, 0.3333, 0.2211], ["Si", 0.3333, 0.6667, 0.2211], ["Si", 0.3333, 0.1667, 0.2211], ["Si", 0.5, 0.5, 0.2211], ["Si", 0.6667, 0.8333, 0.2211], ["Si", 0.5, 1.0, 0.2211], ["Si", 0.6667, 0.3333, 0.2211], ["Si", 0.8333, 0.6667, 0.2211], ["Si", 0.8333, 0.1667, 0.2211], ["C", 0.1667, 0.6667, 0.235], ["C", 0.3333, 0.0, 0.235], ["C", 0.1667, 0.1667, 0.235], ["C", 0.3333, 0.5, 0.235], ["C", 0.5, 0.8333, 0.235], ["C", 0.5, 0.3333, 0.235], ["C", 0.6667, 0.6667, 0.235], ["C", 0.8333, 0.0, 0.235], ["C", 0.6667, 0.1667, 0.235], ["C", 0.8333, 0.5, 0.235], ["C", 0.0, 0.8333, 0.235], ["C", 0.0, 0.3333, 0.235], ["H", 0.1667, 0.6667, 0.2584], ["H", 0.3333, 0.0, 0.2584], ["H", 0.1667, 0.1667, 0.2584], ["H", 0.3333, 0.5, 0.2584], ["H", 0.5, 0.8333, 0.2584], ["H", 0.5, 0.3333, 0.2584], ["H", 0.6667, 0.6667, 0.2584], ["H", 0.8333, 0.0, 0.2584], ["H", 0.6667, 0.1667, 0.2584], ["H", 0.8333, 0.5, 0.2584], ["H", 0.0, 0.8333, 0.2584], ["H", 0.0, 0.3333, 0.2584], ["Ti", 0.6663, 0.0104, 0.6626], ["O", 0.9656, 0.1824, 0.714], ["O", 0.526, 0.5053, 0.8001], ["O", 0.6338, 0.6177, 0.7405], ["Ti", 0.598, 0.6925, 0.8085], ["O", 0.9699, 0.8416, 0.6885], ["O", 0.5884, 0.0975, 0.7331], ["Ti", 0.98, 0.7203, 0.8796], ["Ti", 0.8356, 0.8404, 0.6652], ["O", 0.4072, 0.2996, 0.7529], ["O", 0.0069, 0.9894, 0.9642], ["O", 0.8299, 0.0735, 0.7607], ["O", 0.8156, 0.1714, 0.6372], ["O", 0.929, 0.6827, 0.736], ["O", 0.8543, 0.7825, 0.9104], ["O", 0.1624, 0.9999, 0.9147], ["Ti", 0.6477, 0.4991, 0.6601], ["O", 0.6028, 0.7085, 0.8479], ["O", 0.4294, 0.1516, 0.6891], ["O", 0.9415, 0.5394, 0.8713], ["O", 0.4723, 0.1886, 0.9155], ["O", 0.2395, 0.8603, 0.6983], ["O", 0.3184, 0.139, 0.6389], ["O", 0.7931, 0.5474, 0.7851], ["O", 0.4714, 0.7336, 0.788], ["O", 0.8782, 0.266, 0.8588], ["Ti", 0.9044, 0.7364, 0.7762], ["O", 0.0316, 0.5263, 0.9638], ["Ti", 0.0032, 0.0815, 0.7715], ["O", 0.0046, 0.3917, 0.6883], ["O", 0.7736, 0.9826, 0.871], ["O", 0.4497, 0.3955, 0.6788], ["O", 0.0477, 0.7114, 0.9178], ["Ti", 0.8502, 0.3537, 0.6665], ["Ti", 0.7541, 0.564, 0.7199], ["O", 0.7339, 0.1694, 0.687], ["Ti", 0.4667, 0.1342, 0.8301], ["O", 0.6277, 0.5011, 0.9174], ["Ti", 0.7316, 0.8051, 0.8773], ["O", 0.7693, 0.2812, 0.9066], ["O", 0.3254, 0.634, 0.6382], ["B", 0.2126, 0.8632, 0.8033], ["O", 0.2047, 0.8505, 0.6381], ["B", 0.0541, 0.301, 0.6983], ["O", 0.5756, 0.069, 0.8483], ["O", 0.1669, 0.2495, 0.7641], ["O", 0.5901, 0.8687, 0.7307], ["B", 0.3627, 0.756, 0.7786], ["O", 0.6448, 0.812, 0.9637], ["O", 0.6416, 0.3143, 0.9633], ["Ti", 0.7584, 0.0634, 0.7247], ["B", 0.3043, 0.3447, 0.7554], ["Ti", 0.4251, 0.9079, 0.7244], ["O", 0.1486, 0.1053, 0.8635], ["Ti", 0.2953, 0.1538, 0.8914], ["O", 0.4242, 0.6291, 0.6956], ["Ti", 0.484, 0.3309, 0.9379], ["O", 0.317, 0.3157, 0.9116], ["O", 0.9696, 0.479, 0.6371], ["O", 0.809, 0.1803, 0.9634], ["O", 0.4246, 0.2129, 0.8591], ["O", 0.0207, 0.9365, 0.7523], ["Ti", 0.35, 0.5138, 0.6642], ["O", 0.8063, 0.6649, 0.6369], ["Ti", 0.1717, 0.6677, 0.9375], ["Ti", 0.6017, 0.4145, 0.7784], ["O", 0.1966, 0.3423, 0.69], ["Ti", 0.0299, 0.8698, 0.9381], ["O", 0.292, 0.799, 0.7972], ["O", 0.7715, 0.4605, 0.6856], ["O", 0.6216, 0.0154, 0.9138], ["O", 0.7682, 0.9487, 0.687], ["O", 0.6749, 0.8544, 0.6372], ["Ti", 0.281, 0.2238, 0.673], ["O", 0.5196, 0.5096, 0.9645], ["O", 0.8343, 0.6887, 0.9639], ["O", 0.3317, 0.0111, 0.7416], ["O", 0.1374, 0.8417, 0.8609], ["O", 0.8912, 0.8088, 0.8552], ["O", 0.1432, 0.5109, 0.9113], ["O", 0.1573, 0.8277, 0.9643], ["O", 0.3441, 0.7924, 0.9163], ["Ti", 0.506, 0.8369, 0.9343], ["O", 0.5077, 0.0114, 0.6359], ["Ti", 0.1071, 0.9126, 0.7169], ["O", 0.2181, 0.3326, 0.6377], ["Ti", 0.6792, 0.6614, 0.9371], ["O", 0.5166, 0.9996, 0.9635], ["O", 0.658, 0.3799, 0.7381], ["Ti", 0.0732, 0.9588, 0.8387], ["O", 0.4815, 0.9206, 0.6837], ["O", 0.3384, 0.6878, 0.9641], ["O", 0.9727, 0.9765, 0.6383], ["O", 0.6687, 0.3515, 0.6371], ["O", 0.3421, 0.4833, 0.7487], ["Ti", 0.4858, 0.6568, 0.7341], ["Ti", 0.9499, 0.389, 0.889], ["O", 0.1601, 0.3348, 0.9638], ["Ti", 0.4755, 0.1914, 0.7288], ["O", 0.006, 0.2419, 0.9066], ["Ti", 0.666, 0.171, 0.9398], ["O", 0.1771, 0.0903, 0.701], ["O", 0.7769, 0.7881, 0.7913], ["O", 0.3345, 0.7404, 0.7487], ["O", 0.0647, 0.7975, 0.8006], ["O", 0.5102, 0.5315, 0.6353], ["O", 0.699, 0.648, 0.6858], ["O", 0.2758, 0.9998, 0.8157], ["Ti", 0.7145, 0.1145, 0.8755], ["O", 0.5636, 0.2581, 0.8], ["Ti", 0.3475, 0.9686, 0.6652], ["Ti", 0.1639, 0.3529, 0.9241], ["O", 0.5917, 0.7431, 0.9108], ["O", 0.0198, 0.0414, 0.8087], ["O", 0.3475, 0.203, 0.9653]]}, "structure_after_r2scan": {"lattice_angstrom": [[9.228, 5.328, 0.0], [-9.228, 5.328, 0.0], [0.0, 0.0, 45.55]], "sites_fractional": [["Si", 0.9949, 0.4954, 0.6024], ["Si", 0.1718, 0.8338, 0.6028], ["Si", 0.9948, 0.9942, 0.603], ["Si", 0.1739, 0.3301, 0.6023], ["Si", 0.3298, 0.6602, 0.6024], ["Si", 0.3297, 0.1607, 0.6022], ["Si", 0.4999, 0.5047, 0.5997], ["Si", 0.6666, 0.8346, 0.6013], ["Si", 0.501, 0.001, 0.5999], ["Si", 0.665, 0.334, 0.6009], ["Si", 0.8306, 0.6651, 0.601], ["Si", 0.8327, 0.1673, 0.6012], ["C", 0.1644, 0.6635, 0.5893], ["C", 0.3343, 0.9996, 0.5873], ["C", 0.1634, 0.1602, 0.5887], ["C", 0.3322, 0.4985, 0.5869], ["C", 0.4971, 0.8302, 0.5884], ["C", 0.4961, 0.3322, 0.5886], ["C", 0.6676, 0.6692, 0.5869], ["C", 0.833, 0.0006, 0.5878], ["C", 0.6672, 0.1684, 0.5872], ["C", 0.8318, 0.4997, 0.5874], ["C", 0.0013, 0.8311, 0.5892], ["C", 0.0039, 0.332, 0.5892], ["Si", 0.1661, 0.666, 0.5471], ["Si", 0.3333, 0.0, 0.5462], ["Si", 0.1656, 0.1651, 0.5468], ["Si", 0.3327, 0.4997, 0.546], ["Si", 0.4991, 0.8321, 0.5466], ["Si", 0.4988, 0.3327, 0.5466], ["Si", 0.6669, 0.6674, 0.5459], ["Si", 0.8336, 0.0003, 0.5465], ["Si", 0.6668, 0.1672, 0.546], ["Si", 0.8332, 0.5002, 0.5463], ["Si", 0.0005, 0.8329, 0.547], ["Si", 0.0012, 0.333, 0.547], ["C", 0.1667, 0.5, 0.5326], ["C", 0.3333, 0.8333, 0.5326], ["C", 0.1667, 1.0, 0.5326], ["C", 0.3333, 0.3333, 0.5326], ["C", 0.5, 0.6667, 0.5326], ["C", 0.5, 0.1667, 0.5326], ["C", 0.6667, 0.5, 0.5326], ["C", 0.8333, 0.8333, 0.5326], ["C", 0.6667, 1.0, 0.5326], ["C", 0.8333, 0.3333, 0.5326], ["C", 0.0, 0.6667, 0.5326], ["C", 0.0, 0.1667, 0.5326], ["Si", 0.1667, 0.5, 0.4911], ["Si", 0.3333, 0.8333, 0.4911], ["Si", 0.1667, 1.0, 0.4911], ["Si", 0.3333, 0.3333, 0.4911], ["Si", 0.5, 0.6667, 0.4911], ["Si", 0.5, 0.1667, 0.4911], ["Si", 0.6667, 0.5, 0.4911], ["Si", 0.8333, 0.8333, 0.4911], ["Si", 0.6667, 1.0, 0.4911], ["Si", 0.8333, 0.3333, 0.4911], ["Si", 0.0, 0.6667, 0.4911], ["Si", 0.0, 0.1667, 0.4911], ["C", 0.1667, 0.6667, 0.4772], ["C", 0.3333, 0.0, 0.4772], ["C", 0.1667, 0.1667, 0.4772], ["C", 0.3333, 0.5, 0.4772], ["C", 0.5, 0.8333, 0.4772], ["C", 0.5, 0.3333, 0.4772], ["C", 0.6667, 0.6667, 0.4772], ["C", 0.8333, 0.0, 0.4772], ["C", 0.6667, 0.1667, 0.4772], ["C", 0.8333, 0.5, 0.4772], ["C", 0.0, 0.8333, 0.4772], ["C", 0.0, 0.3333, 0.4772], ["Si", 0.1667, 0.6667, 0.4358], ["Si", 0.3333, 0.0, 0.4358], ["Si", 0.1667, 0.1667, 0.4358], ["Si", 0.3333, 0.5, 0.4358], ["Si", 0.5, 0.8333, 0.4358], ["Si", 0.5, 0.3333, 0.4358], ["Si", 0.6667, 0.6667, 0.4358], ["Si", 0.8333, 0.0, 0.4358], ["Si", 0.6667, 0.1667, 0.4358], ["Si", 0.8333, 0.5, 0.4358], ["Si", 0.0, 0.8333, 0.4358], ["Si", 0.0, 0.3333, 0.4358], ["C", 1.0, 0.5, 0.4221], ["C", 0.1667, 0.8333, 0.4221], ["C", 0.0, 0.0, 0.4221], ["C", 0.1667, 0.3333, 0.4221], ["C", 0.3333, 0.6667, 0.4221], ["C", 0.3333, 0.1667, 0.4221], ["C", 0.5, 0.5, 0.4221], ["C", 0.6667, 0.8333, 0.4221], ["C", 0.5, 1.0, 0.4221], ["C", 0.6667, 0.3333, 0.4221], ["C", 0.8333, 0.6667, 0.4221], ["C", 0.8333, 0.1667, 0.4221], ["Si", 1.0, 0.5, 0.3805], ["Si", 0.1667, 0.8333, 0.3805], ["Si", 0.0, 0.0, 0.3805], ["Si", 0.1667, 0.3333, 0.3805], ["Si", 0.3333, 0.6667, 0.3805], ["Si", 0.3333, 0.1667, 0.3805], ["Si", 0.5, 0.5, 0.3805], ["Si", 0.6667, 0.8333, 0.3805], ["Si", 0.5, 1.0, 0.3805], ["Si", 0.6667, 0.3333, 0.3805], ["Si", 0.8333, 0.6667, 0.3805], ["Si", 0.8333, 0.1667, 0.3805], ["C", 0.1667, 0.6667, 0.3667], ["C", 0.3333, 0.0, 0.3667], ["C", 0.1667, 0.1667, 0.3667], ["C", 0.3333, 0.5, 0.3667], ["C", 0.5, 0.8333, 0.3667], ["C", 0.5, 0.3333, 0.3667], ["C", 0.6667, 0.6667, 0.3667], ["C", 0.8333, 0.0, 0.3667], ["C", 0.6667, 0.1667, 0.3667], ["C", 0.8333, 0.5, 0.3667], ["C", 0.0, 0.8333, 0.3667], ["C", 0.0, 0.3333, 0.3667], ["H", 0.1667, 0.6667, 0.3432], ["H", 0.3333, 0.0, 0.3432], ["H", 0.1667, 0.1667, 0.3432], ["H", 0.3333, 0.5, 0.3432], ["H", 0.5, 0.8333, 0.3432], ["H", 0.5, 0.3333, 0.3432], ["H", 0.6667, 0.6667, 0.3432], ["H", 0.8333, 0.0, 0.3432], ["H", 0.6667, 0.1667, 0.3432], ["H", 0.8333, 0.5, 0.3432], ["H", 0.0, 0.8333, 0.3432], ["H", 0.0, 0.3333, 0.3432], ["Si", 0.0052, 0.5033, 0.9994], ["Si", 0.1661, 0.8327, 0.0006], ["Si", 0.0013, 0.9989, 0.9998], ["Si", 0.1652, 0.3323, 0.9997], ["Si", 0.3344, 0.6689, 0.0004], ["Si", 0.3347, 0.1722, 0.0003], ["Si", 0.5028, 0.5017, 0.0007], ["Si", 0.6636, 0.8297, 0.9996], ["Si", 0.5012, 0.9985, 1.0], ["Si", 0.6634, 0.3312, 0.0002], ["Si", 0.8343, 0.6697, 0.0002], ["Si", 0.831, 0.169, 0.9995], ["C", 0.1686, 0.6684, 0.0145], ["C", 0.3344, 0.0018, 0.0125], ["C", 0.1656, 0.1667, 0.0137], ["C", 0.3336, 0.5003, 0.0129], ["C", 0.5006, 0.8336, 0.0142], ["C", 0.5017, 0.3356, 0.0147], ["C", 0.6679, 0.6677, 0.0144], ["C", 0.8326, 0.0005, 0.0119], ["C", 0.6652, 0.1665, 0.0141], ["C", 0.8338, 0.5, 0.012], ["C", 0.0007, 0.8334, 0.0144], ["C", 0.9993, 0.3336, 0.0132], ["Si", 0.167, 0.6669, 0.0554], ["Si", 0.3336, 0.0003, 0.0548], ["Si", 0.1663, 0.1665, 0.0551], ["Si", 0.3333, 0.4999, 0.0549], ["Si", 0.5001, 0.8334, 0.0553], ["Si", 0.5005, 0.3338, 0.0556], ["Si", 0.6669, 0.6669, 0.0554], ["Si", 0.8331, 0.0, 0.0545], ["Si", 0.6662, 0.1665, 0.0553], ["Si", 0.8333, 0.4998, 0.0546], ["Si", 0.0, 0.8332, 0.0554], ["Si", 0.9997, 0.3332, 0.0549], ["C", 0.1667, 0.5, 0.069], ["C", 0.3333, 0.8333, 0.069], ["C", 0.1667, 1.0, 0.069], ["C", 0.3333, 0.3333, 0.069], ["C", 0.5, 0.6667, 0.069], ["C", 0.5, 0.1667, 0.069], ["C", 0.6667, 0.5, 0.069], ["C", 0.8333, 0.8333, 0.069], ["C", 0.6667, 1.0, 0.069], ["C", 0.8333, 0.3333, 0.069], ["C", 0.0, 0.6667, 0.069], ["C", 0.0, 0.1667, 0.069], ["Si", 0.1667, 0.5, 0.1106], ["Si", 0.3333, 0.8333, 0.1106], ["Si", 0.1667, 1.0, 0.1106], ["Si", 0.3333, 0.3333, 0.1106], ["Si", 0.5, 0.6667, 0.1106], ["Si", 0.5, 0.1667, 0.1106], ["Si", 0.6667, 0.5, 0.1106], ["Si", 0.8333, 0.8333, 0.1106], ["Si", 0.6667, 1.0, 0.1106], ["Si", 0.8333, 0.3333, 0.1106], ["Si", 0.0, 0.6667, 0.1106], ["Si", 0.0, 0.1667, 0.1106], ["C", 0.1667, 0.6667, 0.1244], ["C", 0.3333, 0.0, 0.1244], ["C", 0.1667, 0.1667, 0.1244], ["C", 0.3333, 0.5, 0.1244], ["C", 0.5, 0.8333, 0.1244], ["C", 0.5, 0.3333, 0.1244], ["C", 0.6667, 0.6667, 0.1244], ["C", 0.8333, 0.0, 0.1244], ["C", 0.6667, 0.1667, 0.1244], ["C", 0.8333, 0.5, 0.1244], ["C", 0.0, 0.8333, 0.1244], ["C", 0.0, 0.3333, 0.1244], ["Si", 0.1667, 0.6667, 0.1658], ["Si", 0.3333, 0.0, 0.1658], ["Si", 0.1667, 0.1667, 0.1658], ["Si", 0.3333, 0.5, 0.1658], ["Si", 0.5, 0.8333, 0.1658], ["Si", 0.5, 0.3333, 0.1658], ["Si", 0.6667, 0.6667, 0.1658], ["Si", 0.8333, 0.0, 0.1658], ["Si", 0.6667, 0.1667, 0.1658], ["Si", 0.8333, 0.5, 0.1658], ["Si", 0.0, 0.8333, 0.1658], ["Si", 0.0, 0.3333, 0.1658], ["C", 1.0, 0.5, 0.1795], ["C", 0.1667, 0.8333, 0.1795], ["C", 0.0, 0.0, 0.1795], ["C", 0.1667, 0.3333, 0.1795], ["C", 0.3333, 0.6667, 0.1795], ["C", 0.3333, 0.1667, 0.1795], ["C", 0.5, 0.5, 0.1795], ["C", 0.6667, 0.8333, 0.1795], ["C", 0.5, 1.0, 0.1795], ["C", 0.6667, 0.3333, 0.1795], ["C", 0.8333, 0.6667, 0.1795], ["C", 0.8333, 0.1667, 0.1795], ["Si", 1.0, 0.5, 0.2211], ["Si", 0.1667, 0.8333, 0.2211], ["Si", 0.0, 0.0, 0.2211], ["Si", 0.1667, 0.3333, 0.2211], ["Si", 0.3333, 0.6667, 0.2211], ["Si", 0.3333, 0.1667, 0.2211], ["Si", 0.5, 0.5, 0.2211], ["Si", 0.6667, 0.8333, 0.2211], ["Si", 0.5, 1.0, 0.2211], ["Si", 0.6667, 0.3333, 0.2211], ["Si", 0.8333, 0.6667, 0.2211], ["Si", 0.8333, 0.1667, 0.2211], ["C", 0.1667, 0.6667, 0.235], ["C", 0.3333, 0.0, 0.235], ["C", 0.1667, 0.1667, 0.235], ["C", 0.3333, 0.5, 0.235], ["C", 0.5, 0.8333, 0.235], ["C", 0.5, 0.3333, 0.235], ["C", 0.6667, 0.6667, 0.235], ["C", 0.8333, 0.0, 0.235], ["C", 0.6667, 0.1667, 0.235], ["C", 0.8333, 0.5, 0.235], ["C", 0.0, 0.8333, 0.235], ["C", 0.0, 0.3333, 0.235], ["H", 0.1667, 0.6667, 0.2584], ["H", 0.3333, 0.0, 0.2584], ["H", 0.1667, 0.1667, 0.2584], ["H", 0.3333, 0.5, 0.2584], ["H", 0.5, 0.8333, 0.2584], ["H", 0.5, 0.3333, 0.2584], ["H", 0.6667, 0.6667, 0.2584], ["H", 0.8333, 0.0, 0.2584], ["H", 0.6667, 0.1667, 0.2584], ["H", 0.8333, 0.5, 0.2584], ["H", 0.0, 0.8333, 0.2584], ["H", 0.0, 0.3333, 0.2584], ["Ti", 0.6667, 0.0022, 0.6621], ["O", 0.9624, 0.1757, 0.7145], ["O", 0.5328, 0.4844, 0.8018], ["O", 0.6212, 0.5919, 0.7414], ["Ti", 0.6093, 0.674, 0.8071], ["O", 0.972, 0.8382, 0.6903], ["O", 0.587, 0.0754, 0.734], ["Ti", 0.9815, 0.7055, 0.8799], ["Ti", 0.8408, 0.8339, 0.6656], ["O", 0.4093, 0.2844, 0.7538], ["O", 0.0085, 0.9848, 0.9641], ["O", 0.8287, 0.0356, 0.7598], ["O", 0.8159, 0.1678, 0.6374], ["O", 0.9152, 0.6503, 0.7368], ["O", 0.8535, 0.7766, 0.9112], ["O", 0.1667, 0.9915, 0.9153], ["Ti", 0.6466, 0.4942, 0.6597], ["O", 0.6119, 0.7016, 0.8462], ["O", 0.4421, 0.1356, 0.6896], ["O", 0.943, 0.5252, 0.8712], ["O", 0.4767, 0.1811, 0.9164], ["O", 0.2417, 0.849, 0.6974], ["O", 0.3187, 0.1396, 0.6387], ["O", 0.7961, 0.5152, 0.7867], ["O", 0.4823, 0.7109, 0.784], ["O", 0.8834, 0.252, 0.8593], ["Ti", 0.9144, 0.7008, 0.7766], ["O", 0.0323, 0.5208, 0.9641], ["Ti", 0.0039, 0.0512, 0.7717], ["O", 0.9963, 0.3851, 0.6893], ["O", 0.7822, 0.972, 0.8727], ["O", 0.4426, 0.3802, 0.6781], ["O", 0.0433, 0.7, 0.9184], ["Ti", 0.8455, 0.3431, 0.666], ["Ti", 0.7433, 0.5427, 0.7201], ["O", 0.7307, 0.1576, 0.687], ["Ti", 0.4659, 0.1069, 0.8307], ["O", 0.629, 0.4957, 0.9179], ["Ti", 0.733, 0.7922, 0.8774], ["O", 0.7736, 0.2729, 0.9067], ["O", 0.3241, 0.6342, 0.6384], ["B", 0.2284, 0.8472, 0.803], ["O", 0.2048, 0.8498, 0.6382], ["B", 0.0474, 0.2947, 0.6988], ["O", 0.5801, 0.048, 0.8492], ["O", 0.1646, 0.2209, 0.764], ["O", 0.5848, 0.8473, 0.7298], ["B", 0.3793, 0.7487, 0.7783], ["O", 0.6432, 0.8061, 0.9637], ["O", 0.6425, 0.3102, 0.9635], ["Ti", 0.7582, 0.0441, 0.7245], ["B", 0.3014, 0.3224, 0.7557], ["Ti", 0.4259, 0.8903, 0.7234], ["O", 0.1543, 0.0951, 0.8643], ["Ti", 0.303, 0.1425, 0.893], ["O", 0.4158, 0.6116, 0.6966], ["Ti", 0.4881, 0.3274, 0.9386], ["O", 0.3205, 0.306, 0.9118], ["O", 0.9673, 0.4737, 0.6374], ["O", 0.8107, 0.1781, 0.9635], ["O", 0.428, 0.1901, 0.8592], ["O", 0.0309, 0.913, 0.7525], ["Ti", 0.346, 0.5116, 0.6636], ["O", 0.8063, 0.6605, 0.6372], ["Ti", 0.1705, 0.6584, 0.9381], ["Ti", 0.6021, 0.3885, 0.7795], ["O", 0.1889, 0.3369, 0.6897], ["Ti", 0.0281, 0.8615, 0.9387], ["O", 0.3367, 0.8142, 0.7986], ["O", 0.7612, 0.4449, 0.6856], ["O", 0.624, 0.0085, 0.9141], ["O", 0.7699, 0.9401, 0.6874], ["O", 0.6761, 0.8494, 0.6374], ["Ti", 0.2701, 0.2228, 0.671], ["O", 0.521, 0.5056, 0.9646], ["O", 0.836, 0.6873, 0.9641], ["O", 0.3305, 0.996, 0.7411], ["O", 0.1417, 0.8261, 0.862], ["O", 0.8964, 0.7959, 0.8562], ["O", 0.1441, 0.5, 0.9119], ["O", 0.1557, 0.8207, 0.9644], ["O", 0.3425, 0.7848, 0.9164], ["Ti", 0.5053, 0.8313, 0.9346], ["O", 0.5106, 0.0091, 0.6361], ["Ti", 0.1233, 0.9154, 0.7166], ["O", 0.2149, 0.3305, 0.6377], ["Ti", 0.6791, 0.6577, 0.9377], ["O", 0.5178, 0.9951, 0.9635], ["O", 0.6573, 0.3601, 0.7389], ["Ti", 0.0823, 0.9486, 0.8404], ["O", 0.4818, 0.9035, 0.6828], ["O", 0.3383, 0.6843, 0.9642], ["O", 0.9753, 0.974, 0.6388], ["O", 0.6666, 0.3471, 0.6369], ["O", 0.3321, 0.4594, 0.7495], ["Ti", 0.4776, 0.6351, 0.7357], ["Ti", 0.9529, 0.3767, 0.8892], ["O", 0.1614, 0.3308, 0.9639], ["Ti", 0.4765, 0.1743, 0.7285], ["O", 0.0068, 0.2292, 0.9077], ["Ti", 0.6667, 0.1652, 0.9402], ["O", 0.189, 0.0908, 0.7009], ["O", 0.7903, 0.7606, 0.7913], ["O", 0.3317, 0.7277, 0.7495], ["O", 0.0855, 0.7598, 0.7972], ["O", 0.508, 0.5281, 0.6357], ["O", 0.6984, 0.6393, 0.6864], ["O", 0.2696, 0.978, 0.8169], ["Ti", 0.7202, 0.1025, 0.8763], ["O", 0.5605, 0.2294, 0.8005], ["Ti", 0.3516, 0.9618, 0.6649], ["Ti", 0.1665, 0.3428, 0.9244], ["O", 0.5915, 0.7361, 0.9107], ["O", 0.0202, 0.0154, 0.8092], ["O", 0.3485, 0.2013, 0.9654]]}, "definitions": "The barrier for holes is the channel's valence edge less the insulator's, and that for electrons is the insulator's conduction edge less the channel's. By our own rule, the glass's valence edge passes over one filled level for every 20 anions, which in oxides usually puts it 0.2 to 0.7 eV under the highest, and with nitrogen can put it further. Its conduction edge passes over up to as many empty levels that are spread over fewer than ten atoms.", "run_times": ["r²SCAN and HSE06 on the channel's crystal (8 atoms): 8 s on 16 vCPUs (Intel Xeon).", "melt, quench and vibrations of the glass with PET-MAD, 6 runs (106 atoms): 2,119 to 2,227 s each on 4 vCPUs (AMD EPYC).", "r²SCAN relaxation of the glass in the DFT code, 6 runs (106 atoms): 169 to 763 s each on 16 vCPUs (AMD EPYC, Intel Xeon).", "levels of the glass in the DFT code, once with HSE06 and twice with dielectric-dependent PBE0, 6 runs (106 atoms): 281 to 658 s each on 16 vCPUs (AMD EPYC, Intel Xeon).", "melt and quench of the insulator on the channel with PET-MAD, 10 runs (283 atoms): 676 to 2,225 s each on 16 vCPUs (AMD EPYC, Intel Xeon).", "r²SCAN relaxation of the stack in the DFT code, 10 runs (379 atoms): 234 to 877 s each on 16 vCPUs (AMD EPYC, Intel Xeon)."]}